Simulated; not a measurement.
{"formula": "CaSn5Se6", "space_group": "C2/m", "property": "effective masses", "method": {"name": "r²SCAN+rVV10 without spin–orbit coupling or phonons, as the bare bands' conductivity masses, averaged over each edge's carriers at 300 K", "program": "The DFT code and BoltzTraP2 26.3.1", "known_error": "In our tests against HSE06 with spin–orbit coupling, r²SCAN's mean masses were 8% off for the electrons of 12 semiconductors and 13% off for the holes of nine, which were mostly too light."}, "notes": ["A carrier's mass is the harmonic mean over directions.", "The distance to the next band is the least at one k-point, among the states within 0.1 eV of the edge.", "Spin–orbit coupling on its heavy atoms can change the masses markedly.", "Coordinates of k are in the reciprocal axes of the conventional cell."], "caution": "The crystal's structure or ground state is in some doubt; see the notes after the results.", "structure": {"cell": {"a": 7.338, "b": 12.709, "c": 7.345, "beta": 109.46}, "sites": [["Ca", "2a", 0, 0, 0], ["Sn", "2d", 0, 0.5, 0.5], ["Sn", "4g", 0, 0.3305, 0], ["Sn", "4h", 0, 0.1631, 0.5], ["Se", "4i", 0.2458, 0, 0.7501], ["Se", "8j", 0.2461, 0.1648, 0.2457]], "relaxed_in": "r²SCAN+rVV10", "starting_structure": "a calculated one from the Alexandria database"}, "values": {"electron_mass_mₑ": 0.18, "electron_masses_by_direction_mₑ": {"at 13° from a": 0.14, "across that direction": 0.22}, "electron_density_of_states_mass_mₑ": 0.19, "effective_density_of_conduction_states_at_300_K_per_cm3": 2.1e+18, "conduction_bottom_at": "zone-boundary point k = (0, 1, 0)", "distance_to_the_next_conduction_band_eV": 0.64, "hole_mass_mₑ": 0.16, "hole_masses_by_direction_mₑ": {"at 10° from [10−1]": 0.12, "at 10° from [101]": 0.15, "along b": 0.31}, "hole_density_of_states_mass_mₑ": 0.2, "effective_density_of_valence_states_at_300_K_per_cm3": 2.3e+18, "valence_top_at": "zone-boundary point k = (0, 1, 0)", "distance_to_the_next_valence_band_eV": 0.36}, "ground_state": {"method": "r²SCAN+rVV10", "program": "dft", "energy_above_hull_meV_per_atom": 54, "magnetic_order": "none"}, "notes_on_the_results": {"notes": ["The remaining notes are on the crystal's structure and ground state.", "In r²SCAN+rVV10, a gap as narrow as this crystal's is often half the real one, or less."]}, "run_times": {"this_property": ["r²SCAN+rVV10 single point with band energies, 6 runs (12 atoms, 84 k-points): from 16 s (bands at 60 k-points) to 34 s (bands at 320 k-points) on 16 vCPUs (AMD EPYC), summing to 2.6 min.", "BoltzTraP2, band interpolation and Boltzmann transport (12 atoms, 3 bands, 676 irreducible k-points): 24 s on 4 vCPUs (Intel Xeon).", "Together these used 44 vCPU-minutes."]}}